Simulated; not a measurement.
{"material": "amorphous SiO₂/largely crystalline HfO₂ with an oxide layer of 75% Lu and 25% Sc", "family": "dipole layers between amorphous silica and largely crystalline hafnia", "design": {"dopant": "Sc", "codopant": "Lu", "share": 75}, "added_cations_1e14_per_cm2": {"Lu": 5.44, "Sc": 1.81}, "method": "Learned potentials made this structure. NEP89 quenched the two films, and PET-MAD relaxed them, and then, with every mass set to 25 u, melted the middle of the stack at 5000 K, held it at 3200 K for 4.5 ps, cooled it to 1400 K in 9 ps and then to 100 K, and relaxed it. r²SCAN at 500 eV (PAW, Γ point, dipole correction) then relaxed it for up to 12 steps, towards 0.12 eV/Å. Atoms tagged 0 stayed where the potentials put them, and those tagged 2 moved as one body. The undoped stacks' and crystalline oxides' values were calculated beforehand in the DFT code, with the same PAW files. A threshold shift is the vacuum step of a blank, which is the same stack with a layer of HfO₂, less this stack's.", "check_against_measurements": "This method missed its check: for six elements, differences between mean shifts were 0.32 V off, where 0.25 was allowed and predicting no change gives 0.44. That supports a large change's direction, and not its size. The other quantities are unchecked. No measured shift was compared for Lu. Measured with Sc alone, in other stacks: −0.05 V for a whole film of its oxide, with fixed charge taken out (Adachi et al., ECS Transactions 11(4), 157, 2007).", "limits": "There is no silicon channel, gate metal or fixed charge, and the layer was put at the interface by hand. The potentials have no explicit long-range electrostatics. PET-MAD's energies favour large dipoles more than r²SCAN's do, so it probably exaggerates differences between layers. The slab's free faces can set its gap. The melt's height is fixed by an assumed volume for each oxide, which the added thickness mostly repeats.", "note": "This is one small glass. Its step scatters from glass to glass by 0.6 to 1.2 V, depending on the layer, so only the mean of many is a prediction. A state's shares are as the DFT code divides it among the atoms, and another division would give other shares.", "zero_of_the_shifts": "The blank only adds HfO₂ to HfO₂, which should shift nothing, yet its vacuum step lies 0.26 ± 0.05 V from that of the stack with no layer, for an unknown cause. So the zero of these shifts is unsure by about that much, and those from the blank were mostly more negative than the measured ones. This layer's mean shift is negative from the blank and positive from the stack with no layer, so the calculation doesn't show which way it moves a threshold.", "threshold_shift_of_all_cells_V": {"mean": -0.256, "standard_error": 0.078, "cells": 124, "mean_from_the_stack_with_no_layer": 0.012}, "r2SCAN": {"vacuum_step_hafnia_less_silica_eV": -1.557, "slab_gap_eV": 3.84, "highest_filled_state_shares": {"Si": 0.03, "O": 0.92, "Hf": 0.0, "Lu": 0.05, "Sc": 0.0}, "lowest_empty_state_shares": {"Si": 0.0, "O": 0.39, "Hf": 0.61, "Lu": 0.0, "Sc": 0.0}, "threshold_shift_V": -0.309, "largest_force_left_eV_per_angstrom": 0.111, "dopants": {"Lu": {"effective_coordination_number": 5.16, "oxygen_bond_angstrom": 2.204, "share_of_its_oxygens_on_Si": 0.41, "share_of_its_oxygens_on_Hf": 0.67}, "Sc": {"effective_coordination_number": 4.73, "oxygen_bond_angstrom": 2.092, "share_of_its_oxygens_on_Si": 0.3, "share_of_its_oxygens_on_Hf": 0.8}}, "Si_O_Si_bridges": 42, "oxygens_on_one_Si": 12, "O_O_bonds": 0}, "structure_from_the_learned_potentials": {"cell_angstrom": [10.5, 10.5, 29.0], "elements": "Si O O O O Si O Si O O O O O O O O Si O O O O Si Si O Si Si Si Si O O O O O O O O O Si O O O Si Si O O O Si O Si Si Si Si O O Si O O O O O O O Si Si O O Si Si O Si O O O O O O O Hf O O O O O O Hf Hf Hf Hf Hf Hf Hf O O Hf Hf Hf Hf Hf Hf Hf Hf Hf Hf O O O O O Hf O O O Hf O O Hf O O O O O O O O O O O O O Hf O O Hf O O O O O Hf O O O O O Lu Sc O Lu O O O O O O O Lu Sc O Lu Lu O O O Lu", "tags": "00000110011001011111111110001000100000011011111001110100100101001111111022111212111212111222212111111221221221112122111222122212221122221112211211111111111111111111", "positions_angstrom": [[9.438, 1.567, 7.333], [3.667, 6.087, 7.492], [10.252, 8.343, 5.712], [7.912, 2.169, 7.486], [0.241, 3.894, 8.614], [0.86, 6.931, 11.312], [5.762, 10.405, 13.662], [0.986, 3.529, 7.241], [6.335, 0.138, 7.247], [6.287, 5.982, 11.99], [8.055, 9.768, 12.225], [3.45, 8.221, 9.016], [4.907, 9.695, 5.356], [1.823, 1.955, 10.714], [9.073, 8.654, 8.212], [5.41, 4.13, 16.504], [9.994, 2.136, 14.374], [7.422, 1.416, 11.134], [1.162, 5.813, 10.151], [7.322, 8.513, 14.273], [1.608, 5.935, 15.446], [6.244, 7.174, 10.903], [6.709, 9.284, 12.997], [2.253, 7.591, 11.58], [10.353, 5.047, 9.623], [6.342, 1.71, 7.603], [2.511, 9.424, 8.426], [1.383, 8.343, 5.916], [6.172, 3.497, 13.506], [2.467, 2.821, 7.363], [5.47, 8.047, 7.296], [5.261, 2.635, 6.786], [8.692, 0.514, 16.698], [9.355, 0.16, 6.552], [1.267, 4.969, 6.567], [10.402, 2.577, 6.477], [9.43, 6.233, 8.952], [3.481, 10.419, 5.767], [10.253, 1.352, 8.727], [1.658, 10.219, 9.541], [5.34, 6.711, 9.625], [2.72, 5.62, 6.246], [3.008, 1.715, 11.858], [9.732, 4.227, 10.902], [5.847, 1.901, 9.111], [5.741, 8.427, 11.903], [6.782, 4.482, 12.345], [7.583, 8.795, 5.967], [6.082, 9.27, 6.432], [6.096, 2.206, 10.65], [1.928, 7.502, 15.078], [9.096, 7.697, 9.533], [2.229, 6.995, 5.482], [0.055, 3.477, 13.506], [9.071, 9.065, 6.623], [2.196, 9.582, 5.197], [10.064, 0.655, 11.172], [1.453, 8.596, 7.522], [3.56, 4.339, 5.579], [7.653, 7.654, 10.272], [3.37, 10.364, 7.408], [10.235, 7.974, 10.668], [4.518, 7.212, 8.305], [3.714, 2.834, 6.266], [8.865, 5.527, 15.632], [0.137, 6.032, 12.535], [8.643, 0.743, 11.956], [9.871, 4.588, 12.493], [8.301, 4.645, 12.948], [0.692, 0.951, 10.025], [6.499, 3.749, 10.925], [3.457, 1.497, 5.336], [0.28, 9.908, 21.776], [3.785, 2.134, 21.985], [3.821, 1.151, 18.386], [7.302, 8.872, 18.248], [6.445, 0.843, 18.409], [7.283, 0.662, 23.365], [5.704, 6.107, 19.782], [7.279, 9.908, 21.778], [1.883, 3.493, 20.15], [9.045, 3.54, 20.048], [1.921, 6.08, 19.736], [5.531, 7.069, 23.796], [7.351, 4.788, 19.489], [3.783, 0.66, 23.364], [9.184, 2.118, 17.834], [7.377, 10.198, 19.722], [5.545, 7.616, 18.46], [2.031, 8.499, 22.261], [9.032, 3.252, 22.281], [9.03, 4.626, 23.75], [2.033, 1.812, 23.8], [0.264, 10.238, 19.708], [5.532, 8.499, 22.261], [2.05, 2.25, 18.581], [7.582, 7.115, 15.654], [5.327, 2.573, 17.8], [9.066, 7.571, 18.423], [2.053, 7.58, 18.359], [3.657, 10.135, 19.704], [7.281, 5.919, 23.375], [3.781, 5.919, 23.375], [3.777, 8.802, 18.273], [9.031, 7.068, 23.796], [5.53, 9.873, 23.728], [5.775, 7.87, 16.437], [2.03, 4.626, 23.749], [5.533, 3.251, 22.281], [2.036, 8.794, 20.105], [3.83, 6.405, 17.851], [7.561, 3.395, 17.804], [0.281, 5.918, 23.374], [0.327, 3.555, 17.95], [3.78, 4.659, 21.796], [0.282, 0.662, 23.364], [9.013, 6.07, 19.857], [9.053, 0.878, 19.534], [6.362, 5.806, 14.799], [0.281, 4.66, 21.794], [5.531, 4.627, 23.749], [7.282, 4.661, 21.795], [3.438, 3.552, 17.972], [0.282, 2.137, 21.985], [9.034, 9.871, 23.729], [2.03, 7.068, 23.794], [1.269, 8.476, 13.996], [3.782, 7.382, 21.979], [0.281, 7.382, 21.977], [9.032, 8.498, 22.261], [9.027, 8.836, 20.147], [0.579, 0.923, 17.859], [2.034, 3.251, 22.281], [9.033, 1.811, 23.803], [7.281, 7.382, 21.978], [7.284, 2.137, 21.986], [0.383, 0.919, 14.906], [5.646, 3.465, 19.797], [0.218, 4.89, 19.648], [5.535, 1.811, 23.803], [2.033, 9.874, 23.729], [1.957, 0.823, 20.064], [0.165, 6.224, 17.899], [3.777, 9.907, 21.776], [4.521, 5.983, 15.81], [0.04, 9.868, 16.229], [9.371, 2.923, 15.713], [3.799, 4.948, 19.59], [9.116, 8.287, 16.404], [7.41, 6.339, 17.842], [0.258, 8.841, 18.308], [5.525, 9.072, 20.117], [4.699, 1.826, 11.405], [3.514, 7.426, 14.596], [5.688, 1.565, 15.951], [4.919, 1.847, 13.895], [0.093, 4.947, 16.249], [3.109, 2.669, 13.144], [6.764, 10.248, 16.38], [7.278, 3.984, 15.447], [2.99, 0.21, 12.389], [1.728, 8.36, 16.457], [8.818, 1.556, 13.367], [3.164, 8.759, 12.898]]}, "structure_after_r2SCAN": {"cell_angstrom": [10.5, 10.5, 29.0], "elements": "Si O O O O Si O Si O O O O O O O O Si O O O O Si Si O Si Si Si Si O O O O O O O O O Si O O O Si Si O O O Si O Si Si Si Si O O Si O O O O O O O Si Si O O Si Si O Si O O O O O O O Hf O O O O O O Hf Hf Hf Hf Hf Hf Hf O O Hf Hf Hf Hf Hf Hf Hf Hf Hf Hf O O O O O Hf O O O Hf O O Hf O O O O O O O O O O O O O Hf O O Hf O O O O O Hf O O O O O Lu Sc O Lu O O O O O O O Lu Sc O Lu Lu O O O Lu", "tags": "00000110011001011111111110001000100000011011111001110100100101001111111022111212111212111222212111111221221221112122111222122212221122221112211211111111111111111111", "positions_angstrom": [[9.438, 1.567, 7.333], [3.667, 6.087, 7.492], [10.252, 8.343, 5.712], [7.912, 2.169, 7.486], [0.241, 3.894, 8.614], [0.891, 6.987, 11.243], [5.699, 10.676, 13.486], [0.986, 3.529, 7.241], [6.335, 0.138, 7.247], [6.286, 6.136, 11.961], [8.019, 9.933, 12.136], [3.45, 8.221, 9.016], [4.907, 9.695, 5.356], [1.82, 2.092, 10.556], [9.073, 8.654, 8.212], [5.308, 4.444, 16.323], [9.966, 2.35, 14.286], [7.458, 1.61, 11.084], [1.181, 5.826, 10.123], [7.219, 8.862, 14.26], [1.536, 6.26, 15.299], [6.254, 7.309, 10.869], [6.652, 9.516, 12.901], [2.286, 7.64, 11.508], [10.367, 5.063, 9.603], [6.342, 1.71, 7.603], [2.511, 9.424, 8.426], [1.383, 8.343, 5.916], [6.082, 3.697, 13.389], [2.467, 2.821, 7.363], [5.47, 8.047, 7.296], [5.261, 2.635, 6.786], [8.599, 0.81, 16.524], [9.355, 0.16, 6.552], [1.267, 4.969, 6.567], [10.402, 2.577, 6.477], [9.43, 6.233, 8.952], [3.481, 10.419, 5.767], [10.253, 1.352, 8.727], [1.688, 10.249, 9.551], [5.374, 6.768, 9.611], [2.72, 5.62, 6.246], [2.98, 1.989, 11.723], [9.708, 4.273, 10.871], [5.844, 1.915, 9.098], [5.736, 8.587, 11.83], [6.761, 4.628, 12.237], [7.583, 8.795, 5.967], [6.082, 9.27, 6.432], [6.112, 2.361, 10.595], [1.822, 7.823, 14.909], [9.116, 7.709, 9.517], [2.229, 6.995, 5.482], [0.064, 3.634, 13.414], [9.071, 9.065, 6.623], [2.196, 9.582, 5.197], [10.107, 0.748, 11.176], [1.453, 8.596, 7.522], [3.56, 4.339, 5.579], [7.687, 7.734, 10.277], [3.37, 10.364, 7.408], [10.288, 8.033, 10.588], [4.518, 7.212, 8.305], [3.714, 2.834, 6.266], [8.783, 5.803, 15.501], [0.102, 6.151, 12.457], [8.659, 0.891, 11.898], [9.843, 4.717, 12.427], [8.268, 4.75, 12.89], [0.713, 0.999, 9.997], [6.518, 3.918, 10.8], [3.457, 1.497, 5.336], [0.163, 10.416, 21.599], [3.668, 2.642, 21.807], [3.692, 1.551, 18.186], [7.206, 9.244, 18.084], [6.324, 1.217, 18.232], [7.166, 1.17, 23.188], [5.603, 6.526, 19.612], [7.162, 10.416, 21.601], [1.782, 3.951, 19.974], [8.932, 4.008, 19.92], [1.813, 6.527, 19.588], [5.414, 7.576, 23.619], [7.253, 5.197, 19.311], [3.666, 1.168, 23.187], [9.081, 2.461, 17.617], [7.274, 10.608, 19.536], [5.427, 8.027, 18.312], [1.914, 9.007, 22.084], [8.915, 3.76, 22.103], [8.913, 5.134, 23.573], [1.916, 2.32, 23.623], [0.161, 10.682, 19.526], [5.415, 9.006, 22.083], [1.927, 2.68, 18.416], [7.506, 7.387, 15.572], [5.22, 2.937, 17.638], [8.978, 7.973, 18.283], [1.954, 7.988, 18.2], [3.547, 10.564, 19.517], [7.164, 6.426, 23.198], [3.664, 6.427, 23.198], [3.674, 9.218, 18.096], [8.914, 7.575, 23.619], [5.413, 10.381, 23.55], [5.672, 8.181, 16.305], [1.912, 5.134, 23.572], [5.416, 3.758, 22.104], [1.925, 9.256, 19.919], [3.716, 6.802, 17.704], [7.47, 3.752, 17.643], [0.164, 6.426, 23.197], [0.198, 3.943, 17.803], [3.662, 5.166, 21.618], [0.165, 1.17, 23.187], [8.909, 6.51, 19.708], [8.934, 1.303, 19.349], [6.295, 6.113, 14.676], [0.163, 5.168, 21.617], [5.414, 5.135, 23.572], [7.165, 5.168, 21.617], [3.323, 3.955, 17.794], [0.165, 2.645, 21.808], [8.917, 10.379, 23.552], [1.913, 7.576, 23.617], [1.169, 8.739, 13.778], [3.665, 7.89, 21.802], [0.164, 7.889, 21.8], [8.915, 9.005, 22.084], [8.931, 9.285, 19.975], [0.47, 1.322, 17.703], [1.916, 3.759, 22.104], [8.916, 2.318, 23.625], [7.164, 7.889, 21.801], [7.166, 2.644, 21.809], [0.412, 1.196, 14.842], [5.534, 3.887, 19.616], [0.111, 5.32, 19.48], [5.417, 2.319, 23.626], [1.916, 10.381, 23.552], [1.855, 1.273, 19.897], [0.072, 6.615, 17.746], [3.66, 10.415, 21.599], [4.432, 6.323, 15.671], [-0.064, 10.162, 16.112], [9.3, 3.186, 15.568], [3.688, 5.358, 19.4], [9.049, 8.584, 16.256], [7.334, 6.698, 17.687], [0.154, 9.255, 18.142], [5.412, 9.509, 19.944], [4.681, 2.07, 11.32], [3.429, 7.795, 14.485], [5.632, 1.883, 15.791], [4.763, 2.073, 13.782], [0.019, 5.297, 16.118], [3.024, 3.016, 12.948], [6.676, 10.532, 16.161], [7.193, 4.258, 15.288], [2.996, 0.521, 12.37], [1.605, 8.694, 16.277], [8.808, 1.702, 13.311], [3.093, 9.005, 12.723]]}, "run_times": ["melt and quench of 2 cells with the learned potential PET-MAD, 64 runs (164 atoms): 2,024 to 5,140 s each on 4 vCPUs (AMD EPYC, Intel Xeon).", "r²SCAN relaxation, 128 runs (164 atoms): 130 to 1,020 s each on 16 vCPUs (AMD EPYC, Intel Xeon).", "HSE06 single point, 4 runs (164 atoms): 425 to 596 s each on 16 vCPUs (AMD EPYC)."]}